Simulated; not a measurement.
{"step": "Ni(tmeda)Cl2* → Ni(tmeda)Cl* + Cl*", "abbreviations": {"tmeda": "tetramethylethylenediamine, C6H16N2"}, "face": "NiAl(110)", "about": "Part of a network of reactions for the thermal atomic layer deposition of NiAl on itself. The slab was cut from the crystal at rev-vdW-DF2's lattice (a = 2.881 Å), and is 6.2 Å thick, with its lowest 50% of atoms held and Al and Ni outermost. In rev-vdW-DF2 it had the lowest surface energy of 8 endings of 5 low-index faces that aren't polar, each in its smallest cell, at chemical potentials midway between those of the film's equilibria with its two neighbouring solids. In rev-vdW-DF2's tests of this slab with Cl, CO and an adatom, a finer k-mesh than the energies' moved an energy of adsorption by up to 0.02 eV (1.2%), a wider cell (where the site was the same) by 0.01 eV (1.1%), and more held layers by 0.04 eV (2.9%), where the percentages are of those energies' mean size.", "method": "Plane-wave PAW DFT in our DFT code. rev-vdW-DF2 made the structures and vibrations, from starts that learned potentials proposed, and r²SCAN+rVV10, optB88-vdW and RPBE are single points on those structures. optB88-vdW is close kin to rev-vdW-DF2, so their agreement shows little, and RPBE has no dispersion, so it binds large fragments too weakly. A star marks what is adsorbed. Each fragment is alone in its cell on a clean face, where a film that grows is crowded and rough. Energies are electronic, with no zero-point energy unless they say so. The slab is Al56Ni56, with its lowest 56 atoms held, in a cell of 1.64 nm² by 25 Å, with a dipole correction. Its k-mesh is 2×2 shifted for structures and 3×3 for energies, which are extrapolated from a Gaussian smearing of 0.2 eV. Each energy had a search for lower electronic states. rev-vdW-DF2's also tested for a magnet, and the other methods have spin only where it found one. Wavenumbers are with the slab held still, so by the reduced mass the stretch of a bond to one of its atoms is too low, by up to about half where that atom is much the lighter. Reactants and products are each at their lowest found, and apart, from runs that aren't among those timed here. For a metal complex that any cycle doses, a whole silane, H2, O2, O3 and N2O, that is only among the forms in which it lands from the gas. Free molecules and solids were relaxed in rev-vdW-DF2 too, in cells and meshes of their own, and each method has one cutoff for them and the slab. Atoms count as bonded within 1.22 times the sum of their covalent radii plus 0.1 Å, and hollows of different stacking aren't told apart.", "search": "The learned potential PET-MAD began 18 scans and 40 guesses with the bonds half made, and refined the lowest, which it also tried at 24 other places. Another learned potential climbed from 32 copies of the lowest tops. DFT tried 3 of the lowest paths, and a lower one may exist. Moves between sites and conformers are taken to be faster than the step. One calculator jumped between all these structures, which is the likely cause of any warning on its trajectory's energy.", "known_errors": ["Against 15 barriers of small molecules on Ru, Rh, Ir and NiAl, derived from measurements (three are those of functionals that match molecular beams, one of them RPBE), the mean absolute error was 0.41 eV (46% of the mean size) in rev-vdW-DF2, 0.50 (55%) in r²SCAN+rVV10, 0.35 (39%) in optB88-vdW and 0.16 (18%) in RPBE. On average rev-vdW-DF2 put the 7 from the gas 0.56 eV (77%) too low, the 5 splittings on the surface 0.29 eV (31%) too low and the 3 recombinations 0.28 eV (22%) too high. In rev-vdW-DF2, 29 differences between them of over 0.2 eV (0.87 on average) were 58% off, and 86% had the right sign. So rev-vdW-DF2 missed our pass mark (0.2 eV and 25%, with differences under 50% off and 85% right in sign). RPBE met it. Trends between faces are barely tested. No measured case had a halogen, a precursor or a large ligand, or was on Mo or a silicide.", "In all 26 whole reactions that were checked against tabulated enthalpies (of metal halides, carbonyls and RuO₄), all four methods put the way from the gaseous precursor to the film too far uphill, by a mean 1.6 to 1.9 eV a molecule (47% to 57% of the mean size). Their spread doesn't show this error, and how it's shared among the steps is unknown.", "A random 162 steps were searched again on PET-MAD alone, about three times as hard and from another seed. In rev-vdW-DF2 its top was over 0.1 eV lower (about 14% of a typical barrier) in 24, and that much higher in 11. Only 10 of the lower ones were converged saddles that lead to the products, and those were at most 0.5 eV lower.", "As a test of the program alone, VASP made r²SCAN+rVV10 single points on the same structures for 1099 steps of smaller fragments without spin. Its barriers differed from our DFT code's by a mean 0.004 eV (0.6% of their mean size), and by at most 0.03."], "outcome": "The top is a saddle that was converged on DFT's forces, with a negative curvature along its mode. DFT relaxations from its two sides gave the structures before and after it. Those could stop at 0.05 eV/Å, so either may be a shelf and no true minimum.", "top_above_the_reactants_eV": {"r²SCAN+rVV10": 0.26, "optB88-vdW": 0.25, "RPBE": 0.37}, "top_above_the_free_molecule_eV": {"r²SCAN+rVV10": -1.18, "optB88-vdW": -1.51, "RPBE": 0.29, "signs": "differ, but only by RPBE's"}, "reaction_energy_eV": {"rev-vdW-DF2": -0.97, "r²SCAN+rVV10": -0.7, "optB88-vdW": -0.89, "RPBE": -0.56, "range": "0.41 eV, 53% of their mean size (0.27 eV without RPBE)", "signs": "agree"}, "rates": {"about": "By transition-state theory, at kT/h over the highest in free energy of the top and the two sides, with no tunnelling, diffusion or count of equivalent paths. Where two fragments meet, a constant is per site, and is to be multiplied by both coverages. The adsorbate's atoms vibrate harmonically on a rigid slab, with imaginary modes and those under 50 cm⁻¹ raised to that, which understates the entropy of what is loosely bound.", "°C": [200, 300, 400], "forward": {"rev-vdW-DF2_zero_point_change_to_the_top_eV": -0.02, "rev-vdW-DF2_prefactor_over_the_top_at_300_°C_per_s": "5.5e+12", "log10_rate_constant_per_s": {"rev-vdW-DF2": [10.5, 10.9, 11.2], "r²SCAN+rVV10": [10.1, 10.6, 10.9], "optB88-vdW": [10.2, 10.7, 11.0], "RPBE": [8.9, 9.6, 10.1], "range": [1.6, 1.3, 1.1], "range_without_RPBE": [0.4, 0.3, 0.3]}}, "backward": {"rev-vdW-DF2_zero_point_change_to_the_top_eV": -0.01, "rev-vdW-DF2_prefactor_over_the_top_at_300_°C_per_s": "1.7e+13", "log10_rate_constant_per_s": {"rev-vdW-DF2": [0.6, 2.8, 4.4], "r²SCAN+rVV10": [3.2, 5.0, 6.2], "optB88-vdW": [1.2, 3.3, 4.8], "RPBE": [3.4, 5.2, 6.4], "range": [2.8, 2.4, 2.0], "range_without_RPBE": [2.6, 2.2, 1.8]}}, "from_the_gas": {"about": "Of an ideal gas that is trapped at every collision, and then either leaves or takes this step, on 15 sites a nm².", "collisions_per_site_and_s_at_10_Pa": [5200.0, 4700.0, 4300.0], "log10_chance_per_collision": {"rev-vdW-DF2": [0.0, 0.0, 0.0], "r²SCAN+rVV10": [0.0, 0.0, 0.0], "optB88-vdW": [0.0, 0.0, 0.0], "RPBE": [-7.5, -6.8, -6.3], "range": [7.5, 6.8, 6.3], "range_without_RPBE": [0.0, 0.0, 0.0]}}}, "in_rev-vdW-DF2": {"apart": {"Ni(tmeda)Cl2*": "Cl to 1 Al and 1 Ni; Cl to 1 Al", "Ni(tmeda)Cl*": "Ni to 2 Al and 2 Ni; N to 1 Al; Cl to 1 Ni", "Cl*": "Cl to 1 Al and 2 Ni"}, "along_the_path": {"before": {"eV_against_the_top_on_the_structures_mesh": -0.18, "parting_Ni1–Cl27_Å": 2.39, "bonded": "Ni to 1 Al; Cl to 1 Al and 1 Ni; Cl to 1 Al"}, "top": {"eV_against_the_top_on_the_structures_mesh": 0.0, "parting_Ni1–Cl27_Å": 2.87, "bonded": "Ni to 1 Al; Cl to 1 Ni; Cl to 1 Al and 1 Ni"}, "after": {"eV_against_the_top_on_the_structures_mesh": -1.18, "parting_Ni1–Cl27_Å": 4.97, "bonded": "Ni to 2 Al and 1 Ni; Cl to 1 Al and 1 Ni; Cl to 1 Al and 2 Ni"}}, "at_the_top": {"bonds_to_the_slab_Å": {"Ni1–Al(s)": [2.67], "Cl26–Ni(s)": [2.33], "Cl27–Al(s)": [2.33], "Cl27–Ni(s)": [2.61]}, "own_bonds_Å": {"Ni1–N6": 2.25, "C2–N6": 1.47, "N6–C7": 1.47, "N6–C11": 1.48, "C11–C14": 1.51, "Ni1–N17": 2.04, "C14–N17": 1.49, "N17–C18": 1.49, "N17–C22": 1.48, "Ni1–Cl26": 2.21}, "bader_charge_e": -0.7, "bader_charges_e": {"Ni1": 0.46, "C2": 0.29, "N6": -0.94, "C7": 0.31, "C11": 0.31, "C14": 0.3, "N17": -0.93, "C18": 0.29, "C22": 0.28, "Cl26": -0.58, "Cl27": -0.74}, "work_function_eV": {"clean": 4.87, "with_it": 3.46}, "d_band_centre_of_the_bonded_atoms_when_clean_eV": -1.54, "moment_of_the_cell_μB": 0.88, "largest_move_of_a_slab_atom_Å": 0.15, "wavenumbers_cm-1": "63i 30 36 47 58 67 78 89 106 112 131 155 179 204 205 215 220 240 273 284 289 295 308 359 393 432 443 466 480 583 763 786 914 939 982 1003 1006 1033 1049 1079 1080 1108 1143 1164 1193 1219 1230 1262 1271 1336 1364 1385 1390 1410 1415 1419 1421 1425 1428 1436 1443 1445 1445 1451 1467 2869 2882 2890 2890 2897 2914 2961 2965 2986 2997 2999 3019 3028 3036 3048 3060", "structure_Å": "Ni1 0.00 0.00 2.62; C2 -0.77 -2.90 3.27; H3 -1.67 -2.68 2.68; H4 -0.97 -3.75 3.94; H5 0.03 -3.18 2.57; N6 -0.35 -1.71 4.04; C7 0.84 -2.06 4.83; H8 1.63 -2.43 4.16; H9 1.22 -1.18 5.36; H10 0.60 -2.86 5.57; C11 -1.45 -1.27 4.92; H12 -2.06 -2.13 5.25; H13 -1.01 -0.83 5.83; C14 -2.31 -0.25 4.21; H15 -3.09 0.13 4.91; H16 -2.83 -0.70 3.35; N17 -1.49 0.88 3.70; C18 -0.79 1.57 4.81; H19 -0.33 2.49 4.42; H20 -1.50 1.83 5.61; H21 0.01 0.94 5.22; C22 -2.41 1.85 3.08; H23 -1.82 2.68 2.65; H24 -3.11 2.25 3.83; H25 -2.97 1.37 2.27; Cl26 2.06 -0.65 2.17; Cl27 0.92 2.65 2.03; Al(s) -0.51 0.53 0.04; Ni(s) 1.94 -0.26 -0.12; Al(s) 2.02 2.28 0.01; Ni(s) -0.44 3.09 -0.15"}}, "notes": ["Ni(tmeda)Cl2* is taken as it lands from the gas, with no full bond from its Ni to the slab. A form with one may be much lower, and may be the one in which it lands on another face.", "Whatever has over nine atoms other than H is in a wider cell than the rest. Each energy is taken against its own cell's clean slab.", "Past the top further bonds part, to give Ni(tmeda)* + 2 Cl*, so the path doesn't end at the equation's products, and any backward rate follows only from detailed balance."], "doubts": ["Some of these results are doubtful; see the notes after them."], "notes_on_the_results": {"doubts": ["Each method takes the free molecule at its own lowest spin, with 0 unpaired electrons in rev-vdW-DF2, but 2 in r²SCAN+rVV10 and 2 in RPBE. On the surface they all began from rev-vdW-DF2's spin, so one that favours another may bind it too weakly, by up to several tenths of an eV."]}, "run_times": ["a search for a fragment's poses with the learned potential PET-MAD (139 atoms): 612 s on 16 vCPUs (AMD EPYC).", "a search for a step's saddles with the learned potential PET-MAD (139 atoms): 1,663 s on 16 vCPUs (AMD EPYC).", "rev-vdW-DF2 search for a saddle and its ends in our DFT code, with the learned potential PET-MAD choosing the steps, 2 runs (139 atoms): 566 to 3,301 s each on 16 vCPUs (AMD EPYC).", "rev-vdW-DF2 relaxation of a slab in our DFT code (112 atoms): 39 s on 16 vCPUs (AMD EPYC).", "rev-vdW-DF2 single point on a slab in our DFT code, with a search for lower electronic states, 2 runs (112 atoms): 30 to 340 s each on 16 vCPUs (AMD EPYC).", "r²SCAN+rVV10 single point on a slab in our DFT code, with a search for lower electronic states (112 atoms): 181 s on 16 vCPUs (AMD EPYC).", "optB88-vdW single point on a slab in our DFT code, with a search for lower electronic states (112 atoms): 49 s on 16 vCPUs (AMD EPYC).", "RPBE single point on a slab in our DFT code, with a search for lower electronic states (112 atoms): 39 s on 16 vCPUs (AMD EPYC).", "searches for saddles and their ends with a learned potential, and not DFT (139 atoms): 27 s on one shared H100.", "rev-vdW-DF2 single point on a slab in our DFT code, with a search for lower electronic states (139 atoms): 639 s on 32 vCPUs (Intel Xeon).", "r²SCAN+rVV10 single point on a slab in our DFT code, with a search for lower electronic states (139 atoms): 282 s on 32 vCPUs (AMD EPYC).", "optB88-vdW single point on a slab in our DFT code, with a search for lower electronic states (139 atoms): 763 s on 32 vCPUs (Intel Xeon).", "RPBE single point on a slab in our DFT code, with a search for lower electronic states (139 atoms): 176 s on 32 vCPUs (AMD EPYC).", "rev-vdW-DF2 force constants of an adsorbate by finite differences in our DFT code, 5 runs (139 atoms): 1,103 to 1,738 s each on 16 vCPUs (AMD EPYC)."]}